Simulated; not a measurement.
{"formula": "Cs4BiSbCl12", "space_group": "I4_1/amd", "property": "phonon spectrum", "method": {"name": "harmonic phonons by finite displacements in r²SCAN+rVV10", "program": "The DFT code for the forces and phonopy 4.13 for the interpolation, with our own scripts for the force constants and sums", "known_error": "In our tests of r²SCAN on insulators without moments, the highest optical frequency at Γ, without any longitudinal shift, was typically 1.3% from the measured one (91 crystals) and the entropy at 298 K 1.2% (62), with nine in ten within about 6 and 4%, but one soft polar mode was 30% too low."}, "notes": ["The force constants are from frozen waves at 3 distinct wavevectors, on a superlattice that is at least 14 Å across.", "The LO–TO splitting is from Born charges and ε∞ found by perturbation theory with r²SCAN.", "The optical frequencies at Γ are without the shift of the longitudinal modes.", "The sums over the modes are given whether or not the crystal survives to each temperature, and leave out anharmonicity and thermal expansion.", "An instability between the calculated wavevectors could be missed, as could a weak one to a uniform strain.", "The Debye temperature is that of a Debye spectrum with the same mean frequency, and can lie far from the usual one, which rests on the sound waves.", "The dispersion's lines are in the reciprocal axes of the conventional cell, and run from Γ up to the wave that doubles the primitive cell. A point with * is interpolated, which is least sure for the lowest branches, and can make a real mode imaginary. At ζ = 0 the longitudinal modes have their shift for that direction. Only the lowest and the highest modes are listed, and … stands for the rest.", "Wavevectors q are in the reciprocal axes of the conventional cell.", "The vibrations are calculated without spin–orbit coupling, which can shift them with such heavy atoms."], "caution": "The crystal's structure or ground state is in some doubt; see the notes after the results.", "structure": {"origin_choice": 2, "cell": {"a": 10.331, "c": 20.942}, "sites": [["Cs", "16f", 0.2304, 0, 0], ["Bi", "4a", 0, 0.75, 0.125], ["Sb", "4b", 0, 0.25, 0.375], ["Cl", "8e", 0, 0.25, 0.004], ["Cl", "8e", 0, 0.25, 0.2603], ["Cl", "16h", 0, 0.0119, 0.1302], ["Cl", "16h", 0, 0.0178, 0.3759]], "relaxed_in": "r²SCAN+rVV10", "starting_structure": "a calculated one from the Materials Project"}, "values": {"has_imaginary_modes": false, "highest_frequency_cm-1": 341, "optical_frequencies_at_gamma_cm-1": [38, 38, 40, 40, 40, 40, 40, 42, 44, 44, 44, 47, 51, 51, 51, 51, 51, 54, 54, 54, 55, 57, 57, 58, 60, 60, 60, 61, 61, 62, 63, 63, 64, 64, 66, 66, 66, 68, 68, 82, 82, 83, 83, 94, 94, 101, 101, 103, 103, 103, 105, 112, 114, 118, 118, 119, 121, 121, 122, 122, 122, 122, 125, 125, 125, 134, 134, 137, 137, 172, 172, 172, 172, 172, 172, 178, 178, 178, 178, 179, 180, 191, 191, 192, 192, 194, 199, 214, 221, 221, 228, 246, 252, 279, 285, 285, 287, 303, 306, 330, 333, 333, 333, 333, 333], "highest_longitudinal_frequency_at_gamma_cm-1": 340, "frequencies_at_zone_boundary_cm-1": {"q = (0, 0, 1)": [23, 23, 25, 25, 37, 37, 38, 38, 41, 41, 43, 43, 46, 46, 48, 48, 49, 49, 52, 52, 54, 54, 54, 54, 57, 57, 58, 58, 59, 59, 60, 60, 61, 61, 64, 64, 66, 66, 67, 67, 70, 70, 82, 82, 84, 84, 94, 94, 100, 100, 103, 103, 104, 104, 118, 118, 121, 121, 121, 121, 122, 122, 122, 122, 122, 122, 125, 125, 128, 128, 141, 141, 171, 171, 172, 172, 173, 173, 177, 177, 178, 178, 181, 181, 189, 189, 193, 193, 208, 208, 213, 213, 229, 229, 250, 250, 281, 281, 288, 288, 304, 304, 332, 332, 335, 335, 335, 335], "q = (1/2, 1/2, 0)": [24, 24, 28, 28, 30, 30, 35, 35, 44, 44, 44, 44, 45, 45, 48, 48, 49, 49, 52, 52, 54, 54, 56, 56, 60, 60, 60, 60, 61, 61, 62, 62, 63, 63, 64, 64, 64, 64, 67, 67, 67, 67, 78, 78, 89, 89, 90, 90, 98, 98, 102, 102, 104, 104, 108, 108, 121, 121, 122, 122, 122, 122, 125, 125, 127, 127, 127, 127, 134, 134, 138, 138, 171, 171, 171, 171, 172, 172, 175, 175, 176, 176, 176, 176, 184, 184, 197, 197, 217, 217, 218, 218, 224, 224, 250, 250, 282, 282, 284, 284, 303, 303, 328, 328, 337, 337, 340, 340]}, "dispersion_cm-1": {"(ζ, 0, 0)": {"ζ = 0": [0, 0, 0, 38, 38, 40, 40, 40, 40, 40, 42, 44, 44, 44, 47, 51, 51, 51, 51, 51, 54, 54, 54, "…", 330, 333, 333, 333, 333, 340], "ζ = 1/2*": [22, 24, 25, 26, 34, 35, 37, 40, 41, 42, 42, 45, 46, 46, 48, "…", 331, 333, 334, 338, 341], "ζ = 1": [23, 23, 25, 25, 37, 37, 38, 38, 41, 41, 43, 43, 46, 46, 48, 48, 49, 49, 52, 52, 54, 54, 54, 54, 57, 57, 58, 58, 59, 59, "…", 288, 288, 304, 304, 332, 332, 335, 335, 335, 335]}, "(ζ, ζ, 0)": {"ζ = 0": [0, 0, 0, 38, 38, 40, 40, 40, 40, 40, 42, 44, 44, 44, 47, 51, 51, 51, 51, 51, 54, 54, 54, "…", 330, 333, 333, 333, 333, 340], "ζ = 1/4*": [11, 18, 26, 31, 33, 36, 36, 38, 40, 43, 44, 45, 45, 45, 47, 48, "…", 330, 334, 337, 337, 339], "ζ = 1/2": [24, 24, 28, 28, 30, 30, 35, 35, 44, 44, 44, 44, 45, 45, 48, 48, 49, 49, 52, 52, 54, 54, 56, 56, 60, 60, 60, 60, 61, 61, 62, 62, "…", 284, 284, 303, 303, 328, 328, 337, 337, 340, 340]}, "(0, 0, ζ)": {"ζ = 0": [0, 0, 0, 38, 38, 40, 40, 40, 40, 41, 42, 44, 44, 44, 47, 51, 51, 51, 51, 51, 54, 54, 54, "…", 306, 333, 333, 333, 333, 333, 338], "ζ = 1/2*": [12, 12, 19, 33, 33, 39, 39, 41, 41, 42, 42, 44, 46, 46, 47, 49, 50, 51, 51, 51, 53, "…", 305, 332, 332, 333, 334, 334, 337], "ζ = 1": [23, 23, 25, 25, 37, 37, 38, 38, 41, 41, 43, 43, 46, 46, 48, 48, 49, 49, 52, 52, 54, 54, 54, 54, 57, 57, 58, 58, 59, 59, "…", 288, 288, 304, 304, 332, 332, 335, 335, 335, 335]}}, "density_of_states": {"bin_width_cm-1": 20, "percent_of_modes": [1, 7, 20, 13, 5, 7, 14, 0, 11, 4, 3, 3, 2, 0, 4, 2, 5, 1]}, "mean_frequency_cm-1": 129, "mean_frequency_by_element_cm-1": {"Cs": 55, "Bi": 90, "Sb": 173, "Cl": 153}, "debye_temperature_of_the_mean_frequency_K": 247, "widest_gap_cm-1": 30, "branch_groups": [{"branches": 42, "range_cm-1": [0, 71], "kinetic_energy_percent": {"Cs": 54, "Cl": 30}}, {"branches": 30, "range_cm-1": [78, 141], "kinetic_energy_percent": {"Cl": 95}}, {"branches": 22, "range_cm-1": [171, 230], "kinetic_energy_percent": {"Cl": 85}}, {"branches": 2, "range_cm-1": [246, 252], "kinetic_energy_percent": {"Cl": 100}}, {"branches": 4, "range_cm-1": [279, 288], "kinetic_energy_percent": {"Cl": 100}}, {"branches": 2, "range_cm-1": [303, 306], "kinetic_energy_percent": {"Cl": 100}}, {"branches": 6, "range_cm-1": [328, 341], "kinetic_energy_percent": {"Cl": 68, "Sb": 32}}], "zero_point_energy_meV_per_atom": 24.0, "vibrational_free_energy_meV_per_atom": {"50 K": 22, "100 K": 15, "200 K": -13, "298 K": -53, "600 K": -217, "1000 K": -495}, "vibrational_entropy_J_per_K_mol_atoms": {"50 K": 8.7, "100 K": 19.3, "200 K": 33.8, "298 K": 43.1, "600 K": 60.1, "1000 K": 72.8}, "isochoric_heat_capacity_J_per_K_mol_atoms": {"50 K": 11.9, "100 K": 18.5, "200 K": 22.7, "298 K": 23.9, "600 K": 24.7, "1000 K": 24.8}, "isochoric_specific_heat_at_298_K_J_per_g_K": 0.333, "mean_on_site_force_constant_N_per_m": {"Cs": 26, "Bi": 154, "Sb": 323, "Cl": 63}, "rms_displacement_along_one_axis_at_298_K_Å": {"Cs": 0.168, "Bi": 0.142, "Sb": 0.141, "Cl": 0.174}, "rms_displacement_along_one_axis_at_0_K_Å": {"Cs": 0.051, "Bi": 0.039, "Sb": 0.042, "Cl": 0.067}, "rms_displacement_by_axis_at_298_K_Å": {"Cs": {"c": 0.168, "perpendicular to c": 0.168}, "Bi": {"c": 0.131, "perpendicular to c": 0.147}, "Sb": {"c": 0.14, "perpendicular to c": 0.141}, "Cl": {"c": 0.168, "perpendicular to c": 0.176}}}, "ground_state": {"method": "r²SCAN+rVV10", "program": "dft", "energy_above_hull_meV_per_atom": 0, "magnetic_order": "none"}, "notes_on_the_results": {"notes": ["The zone's boundary is listed only where a wave doubles the cell. The softest mode there has 41% of its kinetic energy on Cs, 30% on Cl and 21% on Bi, and moves the atoms mostly perpendicular to c. Bi moves furthest.", "The remaining notes are on the crystal's structure and ground state.", "The ground state's band edges weren't searched for again with spin–orbit coupling, so its gap with that may be too wide.", "Spin–orbit coupling narrows the gap in r²SCAN+rVV10 little, if at all. In our tests on such compounds of Pb, Bi or Po, that gap was typically 20 to 30% narrower than HSE06's, which may itself be too wide."]}, "run_times": {"this_property": ["r²SCAN+rVV10 single point, 46 runs: from 33 s (36 atoms, 64 k-points) to 3.5 min (72 atoms, 32 k-points) on 16 vCPUs (AMD EPYC), summing to 96 min.", "r²SCAN DFPT permittivity and Born charges with their ground state (36 atoms, 3×3×3 k-mesh, further k-points of its own for the field's response): 41 s on 16 vCPUs (AMD EPYC).", "phonopy, phonon spectrum and thermal properties from given force constants (36 atoms): 5 s on 4 vCPUs (AMD EPYC).", "phonopy, phonon density of states from given force constants (36 atoms): 2 s on 4 vCPUs (AMD EPYC).", "phonopy, phonon dispersion from given force constants (36 atoms): 2 s on 4 vCPUs (AMD EPYC).", "Together these used 26 vCPU-hours."]}}